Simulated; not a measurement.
{"film": "amorphous Ga₂O₃", "defect": "one added H", "method": "Plane-wave PAW DFT in VASP 6.6.1, with the potentials In_d, Ga_d_GW, Zn, O and H, at 450 eV, in a periodic amorphous cell of about 72 metal atoms, made self-consistent at the one k-point (¼, ¼, ¼). Each run begins with a rough one in PBEsol, which in a charged cell gives a BRMIX warning, as it starts from neutral atoms. Every run is a single point at a structure that r²SCAN relaxed in our DFT code, in a cell that a learned potential had quenched. A defect's structure is a minimum from a search about one site. It needn't be the lowest there, nor its charge the stable one. The cell has one defect for about 100 O, and a uniform background cancels any charge. Its O are matched to the perfect film's by the least movement, which also names any vacant site, and a distance from the defect is from the nearest of that site and its H. r²SCAN and LAK are meta-GGAs, and HSE06 is a screened hybrid. A quadrupole coupling, as NMR sees it, is C_Q = eQV_zz/h, where V_zz is the largest principal value in size of the electric field gradient at the nucleus, with the atoms at rest and no spin. η is that tensor's asymmetry, from 0 to 1, and near 1 the sign of C_Q means little. Q is 2.85783 for ²H, −25.58 for ¹⁷O, 772 for ¹¹⁵In, 107 for ⁷¹Ga and 122 for ⁶⁷Zn, in mb (Pyykkö, Mol. Phys. 116, 1328, 2018), the last good to 8%. The cores are frozen, so their polarisation is left out. The atoms described are any H, any hydroxyl's O, the nearest metal to any H on metal and, where electrons are trapped, the nearby metal or pair of metals whose spheres gain most s electrons in r²SCAN. Beside an H, those must also match the metals that hold the electrons in our DFT code. If that leaves no O or no metal, the most changed one is added, which is that within 4 Å whose 1s level the defect moves most, up or down. In, Ga and Zn count as bonded to O within 2.65, 2.35 and 2.5 Å, and to H within 2.45, 2.2 and 2.25, and H to O within 1.3.", "film's_making": "The film is modelled by 8 cubic, periodic and stoichiometric cells of 180 atoms, with no surface and no hydrogen of their own. A learned potential cooled each from a melt, at 10 K/ps from 1,900 to 700 K, at no pressure. r²SCAN relaxed the cells to zero pressure, though a cube keeps a shear stress of about 1 GPa, and aged them: it put a vacancy (neutral, and +2) or a proton at each O, or a hydride beside each metal atom, relaxed, undid that and relaxed again, and kept any form that was over 0.04 eV lower with no O–O or metal–metal bond. A wider search can still find lower ones. A sputtered or ALD film isn't made so, and its structure may differ.", "known_errors": "Against PySCF's r²SCAN with all electrons in 11 small molecules, the gradients at In, Ga and Zn were on average 10 to 12% too small with the usual potentials, and 2 to 4% with semicore ones, which free the next s and p shells. With either they were about 4% too small at O, and 3% too large at H. In four cells of amorphous InGaZnO₄, semicore potentials raised In's by 10%, Ga's by 9% and Zn's by 4%. No value here is corrected for that. In five defects' cells with the usual potentials, a cutoff of 600 eV or four k-points moved an element's in r²SCAN by under 1% on average. No larger cell was tried, and no second code has repeated a film.", "lab_check": "Against seven measured couplings of Zn, Ga and O in crystalline oxides and hydroxides, r²SCAN's median miss was 20%, which misses our bar of 15%, LAK's 20% and HSE06's 18%. r²SCAN's were 20 to 26% too small at three Ga, 43% at the one Zn, and up to 17% too large at three O. With semicore potentials, which we tried afterwards, its median miss was 18%. We found none at In or H, or in a film.", "series": "Quadrupole couplings: added H atoms in amorphous Ga₂O₃", "cell": {"name": "cell 7, site 131", "atoms_with_no_defect": "Ga72 O108", "side_Å": 12.8, "film's_density_g/cm³": 5.26}, "charge": "−1", "hydrogen_is": "a hydroxyl", "atoms_within_4_Å_of_the_defect_or_described_below,_by_their_numbers_in_this_cell,_xyz_in_Å": "H 180: 0.00 0.00 0.00; O 163: -0.72 -0.64 -0.29; O 133: 1.22 0.71 0.41; O 150: 0.19 0.77 -2.31; Ga 0: 0.52 2.36 0.35; Ga 39: 2.42 -0.38 -0.40; Ga 19: -0.21 -2.56 -0.30; Ga 34: -1.03 -0.62 -2.31; O 131: 1.56 -2.00 -0.82; O 123: -1.31 2.40 0.68; Ga 2: -2.73 -0.82 -0.01; Ga 24: 1.03 -0.08 2.85; O 80: 1.48 -1.75 2.08; O 122: -1.93 -2.47 0.57; O 164: -0.70 -1.04 2.94; O 152: 0.04 1.58 2.81; O 126: -2.74 -0.04 -1.75; O 171: -3.03 0.50 1.28; O 159: -0.86 -2.48 -2.11; Ga 46: -1.83 1.59 2.39; O 114: 0.29 3.32 -1.23; Ga 3: -0.71 2.42 -2.57; O 77: 2.97 0.04 -2.09; Ga 23: -0.17 -2.81 2.63; O 95: 2.64 0.94 2.67; Ga 11: 1.81 1.09 -3.30; Ga 57: -3.06 2.95 -2.99", "about_this_form": ["Its H is bonded as at charge +1, and metals nearby trap the two further electrons. Except in Ga-rich films with no In, such forms nearly always lie over their site's form at +1 in HSE06, even with the Fermi level at the conduction edge.", "The film doesn't go back once this defect is undone, so its changes include a lasting rearrangement."], "nuclei": [{"nucleus": "²H of atom 180", "is": "a hydroxyl's H", "neighbours_(and_how_many_O_each_metal_has)": "nearest O at 1.011 and 1.47 Å; its O has Ga at 1.99 Å (5 O), Ga at 2.04 Å (5 O), Ga at 2.04 Å (5 O)", "C_Q_MHz": {"r²SCAN": 0.163, "LAK": 0.158, "HSE06": 0.163}, "η": {"r²SCAN": 0.09, "LAK": 0.1, "HSE06": 0.09}}, {"nucleus": "¹⁷O of atom 163", "is": "a hydroxyl's O", "neighbours_(and_how_many_O_each_metal_has)": "Ga at 1.99 Å (5 O), Ga at 2.04 Å (5 O), Ga at 2.04 Å (5 O); H at 1.011 Å", "from_the_defect_Å": 1.01, "in_the_perfect_film": "Ga at 1.84 Å (4 O), Ga at 1.89 Å (4 O), Ga at 1.93 Å (4 O)", "moved_from_there_Å": 2.45, "in_the_perfect_film_in_r²SCAN": {"C_Q_MHz": 5.35, "η": 0.49}, "C_Q_MHz": {"r²SCAN": -3.82, "LAK": -4.03, "HSE06": -3.87}, "η": {"r²SCAN": 0.63, "LAK": 0.58, "HSE06": 0.63}}, {"nucleus": "⁷¹Ga of atom 3", "is": "a metal with a share of the trapped electrons", "neighbours": "O at 1.89, 1.90 and 1.90 Å; nearest metal Ga at 2.44 Å", "from_the_defect_Å": 3.6, "in_the_perfect_film": "O at 1.81, 1.84, 1.85 and 1.88 Å; nearest metal Ga at 2.85 Å", "moved_from_there_Å": 0.26, "s_electrons_gained_in_r²SCAN": 0.1, "in_the_perfect_film_in_r²SCAN": {"C_Q_MHz": -20.7, "η": 0.6}, "C_Q_MHz": {"r²SCAN": -27.6, "LAK": -28.9, "HSE06": -28.7}, "η": {"r²SCAN": 0.38, "LAK": 0.36, "HSE06": 0.37}}, {"nucleus": "⁷¹Ga of atom 57", "is": "a metal with a share of the trapped electrons", "neighbours": "O at 1.85, 1.89 and 1.97 Å; nearest metal Ga at 2.44 Å", "from_the_defect_Å": 5.19, "in_the_perfect_film": "O at 1.81, 1.83, 1.84 and 1.90 Å; nearest metal Ga at 2.94 Å", "moved_from_there_Å": 0.49, "s_electrons_gained_in_r²SCAN": 0.1, "in_the_perfect_film_in_r²SCAN": {"C_Q_MHz": 15.5, "η": 0.46}, "C_Q_MHz": {"r²SCAN": 27.2, "LAK": 27.7, "HSE06": 28.2}, "η": {"r²SCAN": 0.83, "LAK": 0.88, "HSE06": 0.85}}], "other_atoms_within_4_Å": {"columns": "the atom (and its neighbours), its distance from the defect in Å, C_Q in MHz in the perfect film in r²SCAN, the same here in r²SCAN, LAK and HSE06, and η here in r²SCAN", "rows": ["O 133 (Ga2, was Ga3) 1.47 5.85 -5.93 -5.62 -6.14 0.62", "O 150 (Ga3) 2.44 4.82 5.88 5.66 5.97 0.33", "Ga 0 (4 O) 2.44 20.1 -16.7 -16.8 -17.3 0.83", "Ga 39 (4 O) 2.48 -14.3 11.9 12.1 12.4 0.55", "Ga 19 (5 O) 2.59 17.9 23.4 23.8 24.1 0.18", "Ga 34 (5 O, was 4 O) 2.60 19.2 -14.0 -14.3 -14.6 0.57", "O 131 (Ga3) 2.66 6.50 6.09 5.73 6.27 0.21", "O 123 (Ga3) 2.82 5.71 5.26 4.95 5.43 0.38", "Ga 2 (5 O, was 4 O) 2.85 13.6 7.9 8.0 8.0 0.94", "Ga 24 (5 O, was 6 O) 3.03 18.4 21.0 21.3 21.4 0.46", "O 80 (Ga3) 3.09 4.54 4.34 4.14 4.43 0.51", "O 122 (Ga3) 3.19 5.57 2.99 2.77 3.14 0.55", "O 164 (Ga3) 3.19 3.86 3.89 3.62 4.04 0.54", "O 152 (Ga3) 3.22 4.45 5.41 5.12 5.54 0.31", "O 126 (Ga3) 3.26 6.16 3.91 3.70 4.09 0.66", "O 171 (Ga3) 3.33 6.83 6.81 6.43 6.97 0.14", "O 159 (Ga3) 3.36 4.79 4.67 4.39 4.85 0.59", "Ga 46 (5 O) 3.41 -27.1 -15.7 -15.7 -16.0 0.94", "O 114 (Ga3) 3.55 4.39 4.74 4.46 4.88 0.26", "O 77 (Ga3) 3.63 5.86 5.95 5.60 6.11 0.23", "Ga 23 (5 O) 3.85 12.8 -14.8 -14.9 -15.1 0.86", "O 95 (Ga3) 3.87 5.06 5.20 4.97 5.35 0.64", "Ga 11 (6 O) 3.92 -22.6 -25.3 -25.6 -26.1 0.49"]}, "run_times": ["r²SCAN ground state, with core levels and field gradients, in VASP, 2 runs (180 to 181 atoms): 1,113 to 1,147 s each on 16 vCPUs (AMD EPYC).", "LAK ground state, with core levels and field gradients, in VASP (181 atoms): 750 s on 16 vCPUs (AMD EPYC).", "HSE06 ground state, with core levels and field gradients, in VASP (181 atoms): 3,434 s on 16 vCPUs (Intel Xeon)."]}